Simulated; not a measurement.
{"formula": "Sr2SnSbSe5", "space_group": "Cmc2_1", "property": "plasma frequency and Fermi velocity", "method": {"name": "r²SCAN+rVV10", "program": "The DFT code and BoltzTraP2 26.3.1", "known_error": "In our tests on 28 metals, its plasma frequencies missed the measured ones by 13% in the median and were mostly too high, most of all in the magnets Fe and FeSn, at 1.7 and 2.6 times the measured."}, "notes": ["BoltzTraP2 interpolated the bands from 505 irreducible k-points. The sums over the Fermi surface are at 300 K, without spin–orbit coupling. The plasma frequency is Drude's, unscreened. All electrons are taken to have one mean free path λ, which isn't calculated. Correlations that make electrons heavier are left out."], "caution": "Some of these results are doubtful; see the notes after them.", "structure": {"cell": {"a": 4.507, "b": 18.331, "c": 12.333}, "sites": [["Sr", "4a", 0, 0.1129, 0], ["Sr", "4a", 0, 0.126, 0.3761], ["Sn", "4a", 0, 0.4399, 0.232], ["Sb", "4a", 0, 0.2193, 0.6588], ["Se", "4a", 0, 0.0421, 0.6302], ["Se", "4a", 0, 0.2824, 0.0167], ["Se", "4a", 0, 0.3108, 0.3273], ["Se", "4a", 0, 0.3606, 0.6846], ["Se", "4a", 0, 0.4958, 0.9166]], "relaxed_in": "r²SCAN+rVV10", "starting_structure": "a calculated one from the Alexandria database"}, "values": {"plasma_frequency_eV": 2.13, "rms_fermi_velocity_1e5_m_per_s": 5.32, "resistivity_times_mean_free_path_1e-16_ohm_m2": 64.6, "lowest_plasma_frequency_eV": 0.28, "highest_plasma_frequency_eV": 3.57, "resistivity_times_mean_free_path_along_best_axis_1e-16_ohm_m2": 24.5, "resistivity_times_mean_free_path_along_worst_axis_1e-16_ohm_m2": null}, "ground_state": {"method": "r²SCAN+rVV10", "program": "dft", "energy_above_hull_meV_per_atom": 69, "magnetic_order": "none"}, "notes_on_the_results": {"notes": ["The plasma frequency is 3.57 eV along a, 0.87 along c and 0.28 along b, with a root mean square of 2.13. On their own k-mesh, these sums have 0.17 states per eV and atom at the Fermi level.", "The resistivity times λ is 24.5 × 10⁻¹⁶ Ω m² along a, 195 along c and 2100 along b, with a harmonic mean of 64.6. A product of over 999 isn't given as a value, since it is only rough, and the k-mesh's noise can make it far too low.", "Its free electrons move almost only along one direction. Such a metal often opens a gap by a Peierls distortion, which needs a larger cell or less symmetry than the relaxation allows."]}, "run_times": {"this_property": ["r²SCAN+rVV10 single point with band energies, 7 runs (18 atoms, 120 k-points): from 68 s (bands at 96 k-points) to 4.3 min (bands at 320 k-points) on 16 vCPUs (Intel Xeon), summing to 17 min.", "BoltzTraP2, band interpolation and Boltzmann transport, 4 runs (18 atoms, 4 bands): from 2 s (34 irreducible k-points) to 2 s (505 irreducible k-points) on 4 vCPUs (AMD EPYC), summing to 8 s.", "Together these used 4.6 vCPU-hours."]}}